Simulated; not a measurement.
{"formula": "BaHfV2O8", "space_group": "P-3m1", "property": "refractive index and optical absorption", "method": {"name": "r²SCAN by independent particles, moved to HSE06's gap, without excitons, local fields, phonons or spin–orbit coupling", "program": "dft", "known_error": "In our tests on 54 crystals with direct gaps over 1.2 eV, it missed the refractive index measured below the gap by 3% on average, while Abbe numbers were about a quarter too high, and absorption near the edge was often only half the measured."}, "notes": ["The onsets share the error of HSE06's gap. In our tests on 35 oxides of early transition metals to which it gave over 4 eV, HSE06's gap was always wider than the measured one, mostly an edge of absorption, by 1.0 eV on average.", "The remaining notes are on the crystal's structure and ground state.", "In our tests on thirteen oxides of pentavalent V, the gap in r²SCAN was from 13% narrower than the measured one to 30% wider, and more often wider."], "values": {"refractive_index_at_long_wavelengths": 1.92, "electronic_permittivity": 3.68, "refractive_index_at_589_nm": 1.97, "refractive_index_at_589_nm_by_polarisation": {"across c": 1.95, "along c": 2.01}, "birefringence_at_long_wavelengths": 0.065, "birefringence_at_589_nm": 0.065, "abbe_number": 26, "onset_of_direct_absorption_at_1_per_μm_eV": 4.93, "onset_above_band_gap_eV": 0.24, "onset_of_direct_absorption_at_10_per_μm_eV": 5.03, "direct_absorption_at_589_nm_per_μm": 0, "efficiency_of_an_ideal_solar_cell_0.5_μm_thick_by_direct_absorption_percent": 0.0}, "structure": {"cell": {"a": 5.615, "c": 7.291}, "sites": [["Ba", "1a", 0, 0, 0], ["Hf", "1b", 0, 0, 0.5], ["V", "2d", "1/3", "2/3", 0.2482], ["O", "2d", "1/3", "2/3", 0.0231], ["O", "6i", 0.1644, 0.8356, 0.3215]], "relaxed_in": "r²SCAN", "starting_structure": "a calculated one, made by putting other elements into a structure from the Materials Project or the Crystallography Open Database and relaxing it with the learned potential PET-OMat"}, "ground_state": {"method": "r²SCAN", "program": "dft", "energy_above_hull_meV_per_atom": 0, "magnetic_order": "none"}, "notes_on_the_results": {"notes": ["Every transition is moved up by 1.14 eV, which makes the least direct gap 4.69 eV, as in HSE06. That is also its band gap.", "The transition across r²SCAN's least direct gap, at Γ, is forbidden or nearly so: its Kane energy 2|p|²/m is under 0.01 eV. The first transition at that point whose mean Kane energy is 1 eV or more lies 0.25 eV higher.", "The polarisations' onsets lie close together: their spread, from where one reaches 1 per μm to where all do, is 0.08 eV.", "Up to 12 eV, the mean ε₂, smoothed, has 5 peaks, of which the lowest in energy and the most prominent are 5.3 at 5.6 eV, 5.3 at 7.1 eV, 5.2 at 9.5 eV and 3.1 at 10.8 eV."]}, "run_times": {"this_property": ["HSE06 single point with band energies (12 atoms, 36 k-points, bands at 3 k-points): 27 s on 16 vCPUs (Intel Xeon).", "r²SCAN single point with independent-particle optics, 2 runs (12 atoms, 100 k-points): 16 s (1 k-point for the optics, 43 empty bands) and 6.8 min (61 empty bands) on 4 vCPUs (AMD EPYC).", "Together these used 36 vCPU-minutes."]}}